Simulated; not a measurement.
{"material": "amorphous SiO₂/largely crystalline HfO₂ with an oxide layer of 75% Mo and 25% Pb", "family": "dipole layers between amorphous silica and largely crystalline hafnia", "design": {"dopant": "Mo", "codopant": "Pb", "share": 25}, "added_cations_1e14_per_cm2": {"Mo": 5.44, "Pb": 1.81}, "method": "Learned potentials made this structure. NEP89 quenched the two films, and PET-MAD relaxed them, and then, with every mass set to 25 u, melted the middle of the stack at 5000 K, held it at 3200 K for 4.5 ps, cooled it to 1400 K in 9 ps and then to 100 K, and relaxed it. r²SCAN at 500 eV (PAW, Γ point, dipole correction) then relaxed it for up to 12 steps, towards 0.12 eV/Å. Atoms tagged 0 stayed where the potentials put them, and those tagged 2 moved as one body. The undoped stacks' and crystalline oxides' values were calculated beforehand in the DFT code, with the same PAW files. A threshold shift is the vacuum step of a blank, which is the same stack with a layer of HfO₂, less this stack's.", "check_against_measurements": "This method missed its check: for six elements, differences between mean shifts were 0.32 V off, where 0.25 was allowed and predicting no change gives 0.44. That supports a large change's direction, and not its size. The other quantities are unchecked. No measured shift was compared for Mo. No measured shift was compared for Pb.", "limits": "There is no silicon channel, gate metal or fixed charge, and the layer was put at the interface by hand. The potentials have no explicit long-range electrostatics. PET-MAD's energies favour large dipoles more than r²SCAN's do, so it probably exaggerates differences between layers. The slab's free faces can set its gap. The melt's height is fixed by an assumed volume for each oxide, which the added thickness mostly repeats.", "note": "This is one small glass. Its step scatters from glass to glass by 0.6 to 1.2 V, depending on the layer, so only the mean of many is a prediction. A state's shares are as the DFT code divides it among the atoms, and another division would give other shares.", "zero_of_the_shifts": "The blank only adds HfO₂ to HfO₂, which should shift nothing, yet its vacuum step lies 0.26 ± 0.05 V from that of the stack with no layer, for an unknown cause. So the zero of these shifts is unsure by about that much, and those from the blank were mostly more negative than the measured ones.", "threshold_shift_of_all_cells_V": {"mean": -0.467, "standard_error": 0.072, "cells": 124, "mean_from_the_stack_with_no_layer": -0.209}, "r2SCAN": {"vacuum_step_hafnia_less_silica_eV": 1.565, "slab_gap_eV": 2.621, "highest_filled_state_shares": {"O": 0.95, "Si": 0.0, "Hf": 0.05, "Mo": 0.0, "Pb": 0.0}, "lowest_empty_state_shares": {"O": 0.65, "Si": 0.32, "Hf": 0.0, "Mo": 0.02, "Pb": 0.0}, "threshold_shift_V": -3.241, "largest_force_left_eV_per_angstrom": 0.12, "dopants": {"Mo": {"effective_coordination_number": 3.95, "oxygen_bond_angstrom": 1.791, "share_of_its_oxygens_on_Si": 0.0, "share_of_its_oxygens_on_Hf": 0.41}, "Pb": {"effective_coordination_number": 4.2, "oxygen_bond_angstrom": 2.376, "share_of_its_oxygens_on_Si": 0.12, "share_of_its_oxygens_on_Hf": 0.12}}, "Si_O_Si_bridges": 47, "oxygens_on_one_Si": 1, "O_O_bonds": 0}, "structure_from_the_learned_potentials": {"cell_angstrom": [10.5, 10.5, 31.0], "elements": "O O O O Si O O Si Si Si O O Si O O O O Si Si O O O O O Si Si O Si O O O O O Si Si Si O Si Si Si Si O O O O O O Si O O O O O O O O O O Si Si Si O O Si O O Si O O O Si O O O Hf O O Hf O O O Hf O O Hf O Hf Hf O O O O Hf Hf Hf O O O Hf Hf O O O O O O O Hf Hf Hf Hf O O Hf Hf O O O O Hf O O Hf Hf O Hf O Hf O O O Hf O O O O O O Hf O O O O O O O Mo O O O O O O O Mo O O O O O Mo O O Mo Mo Mo O O Pb O O Pb", "tags": "0100101111100111011011101001101010000000011100100110101000010000011011102121121212222122211211122112222222111111122211111211211212121212222212111111111111111111111111111111", "positions_angstrom": [[6.782, 2.084, 7.693], [9.32, 8.203, 10.734], [2.41, 1.189, 8.49], [6.141, 0.869, 5.453], [0.974, 6.446, 12.389], [6.708, 7.78, 6.721], [7.284, 6.284, 10.624], [0.07, 0.899, 11.643], [0.849, 5.175, 9.647], [6.523, 8.832, 11.998], [2.756, 3.554, 12.449], [4.824, 8.987, 5.574], [7.979, 6.825, 7.139], [4.999, 2.225, 12.156], [4.731, 6.177, 9.99], [0.527, 4.904, 12.754], [10.348, 5.186, 8.375], [2.556, 0.303, 9.855], [7.991, 7.659, 9.984], [9.706, 1.882, 8.095], [1.51, 0.808, 10.948], [7.914, 8.721, 12.849], [2.382, 6.887, 12.916], [5.014, 4.557, 7.89], [5.267, 0.886, 11.302], [10.426, 5.354, 6.759], [1.465, 5.712, 6.307], [1.166, 3.583, 12.083], [2.213, 9.274, 9.462], [2.702, 5.34, 8.585], [1.033, 3.789, 10.41], [10.083, 3.88, 6.203], [0.253, 2.297, 12.468], [9.359, 0.531, 8.929], [7.016, 2.098, 6.08], [4.957, 0.007, 6.181], [5.346, 5.989, 5.631], [6.513, 0.741, 8.55], [1.21, 9.049, 8.213], [5.143, 7.518, 6.241], [9.977, 2.309, 6.549], [6.846, 8.764, 10.38], [10.218, 10.068, 12.501], [0.921, 6.384, 10.674], [9.336, 6.486, 6.264], [7.905, 10.429, 8.568], [3.956, 0.315, 10.588], [2.366, 6.455, 7.458], [0.948, 1.643, 6.214], [5.818, 10.238, 12.303], [6.244, 1.217, 10.064], [7.331, 5.355, 7.329], [10.289, 7.436, 12.947], [8.602, 1.874, 5.74], [3.958, 3.654, 10.183], [1.222, 7.476, 8.003], [6.362, 3.542, 5.68], [3.753, 7.246, 7.104], [2.174, 0.802, 6.894], [5.747, 6.192, 11.283], [5.979, 4.816, 6.609], [10.334, 9.829, 8.488], [5.356, 10.391, 7.779], [4.13, 4.898, 9.206], [1.809, 9.721, 6.866], [0.724, 4.597, 19.947], [4.254, 3.605, 11.809], [3.577, 0.885, 6.073], [9.436, 0.959, 10.486], [5.277, 4.853, 12.102], [9.448, 8.65, 12.295], [8.545, 7.534, 8.459], [7.683, 5.612, 23.721], [6.19, 2.982, 17.815], [2.431, 6.731, 24.017], [9.506, 1.721, 21.815], [0.901, 6.796, 15.866], [9.433, 1.48, 24.018], [5.754, 0.482, 18.093], [7.681, 8.138, 23.528], [1.635, 8.599, 17.694], [4.181, 4.148, 25.117], [4.173, 2.891, 23.534], [5.931, 8.104, 25.48], [2.431, 1.482, 24.018], [9.361, 4.287, 21.627], [5.933, 6.73, 24.012], [4.18, 9.397, 25.115], [2.434, 5.297, 25.547], [3.772, 3.421, 17.138], [2.385, 7.016, 21.904], [0.678, 8.138, 23.531], [7.58, 8.23, 21.348], [2.453, 0.509, 20.197], [4.227, 3.159, 21.412], [5.934, 5.296, 25.541], [0.679, 2.888, 23.536], [9.181, 9.491, 21.158], [5.833, 0.428, 20.256], [5.932, 1.48, 24.017], [9.432, 2.853, 25.489], [2.429, 8.104, 25.486], [5.931, 0.044, 25.544], [2.432, 0.046, 25.545], [4.181, 0.365, 23.725], [7.681, 2.888, 23.533], [6.13, 4.231, 21.293], [9.524, 5.747, 20.134], [7.761, 2.984, 21.386], [0.692, 3.179, 21.427], [4.126, 8.433, 21.462], [7.984, 1.994, 16.09], [4.464, 1.121, 15.812], [0.681, 9.393, 25.116], [7.682, 9.392, 25.114], [9.432, 0.043, 25.545], [5.628, 5.692, 17.968], [5.978, 9.522, 21.755], [5.856, 6.969, 21.861], [9.641, 0.625, 19.881], [9.468, 7.022, 21.828], [7.682, 0.363, 23.727], [2.447, 5.708, 20.306], [5.711, 5.82, 20.051], [9.431, 8.101, 25.483], [0.618, 8.492, 21.379], [2.451, 4.253, 21.772], [7.683, 4.146, 25.114], [5.915, 1.769, 21.909], [9.43, 5.295, 25.543], [4.109, 9.82, 19.988], [0.682, 4.145, 25.12], [2.504, 1.742, 21.857], [5.93, 2.856, 25.485], [0.742, 7.12, 19.888], [0.682, 0.362, 23.726], [0.684, 5.61, 23.727], [2.43, 2.855, 25.49], [9.433, 6.729, 24.014], [4.173, 8.14, 23.531], [0.777, 9.88, 19.868], [4.18, 5.614, 23.726], [4.971, 8.551, 17.113], [2.367, 9.542, 21.732], [7.652, 1.43, 20.018], [8.349, 4.489, 16.719], [1.075, 6.992, 17.679], [7.644, 6.622, 20.024], [7.354, 9.899, 16.11], [4.108, 7.068, 19.987], [2.38, 5.887, 18.155], [4.282, 1.84, 19.894], [6.763, 9.08, 19.456], [10.114, 0.12, 15.569], [4.364, 1.582, 17.426], [9.802, 6.403, 17.993], [5.608, 7.498, 12.253], [9.348, 1.894, 18.038], [3.728, 6.101, 15.733], [8.256, 4.011, 19.394], [7.937, 3.178, 17.753], [9.019, 9.993, 18.169], [7.438, 7.531, 17.269], [8.823, 0.464, 16.615], [4.718, 4.931, 16.614], [6.536, 8.984, 17.585], [2.892, 0.823, 17.996], [0.795, 1.861, 19.913], [8.881, 6.496, 15.847], [4.083, 4.543, 19.921], [5.847, 4.485, 15.437], [2.732, 7.94, 14.896]]}, "structure_after_r2SCAN": {"cell_angstrom": [10.5, 10.5, 31.0], "elements": "O O O O Si O O Si Si Si O O Si O O O O Si Si O O O O O Si Si O Si O O O O O Si Si Si O Si Si Si Si O O O O O O Si O O O O O O O O O O Si Si Si O O Si O O Si O O O Si O O O Hf O O Hf O O O Hf O O Hf O Hf Hf O O O O Hf Hf Hf O O O Hf Hf O O O O O O O Hf Hf Hf Hf O O Hf Hf O O O O Hf O O Hf Hf O Hf O Hf O O O Hf O O O O O O Hf O O O O O O O Mo O O O O O O O Mo O O O O O Mo O O Mo Mo Mo O O Pb O O Pb", "tags": "0100101111100111011011101001101010000000011100100110101000010000011011102121121212222122211211122112222222111111122211111211211212121212222212111111111111111111111111111111", "positions_angstrom": [[6.782, 2.084, 7.693], [9.338, 8.206, 10.75], [2.41, 1.189, 8.49], [6.141, 0.869, 5.453], [1.004, 6.396, 12.366], [6.708, 7.78, 6.721], [7.293, 6.276, 10.607], [0.075, 0.876, 11.64], [0.823, 5.132, 9.662], [6.53, 8.823, 11.995], [2.748, 3.518, 12.429], [4.824, 8.987, 5.574], [7.979, 6.825, 7.139], [5.003, 2.222, 12.128], [4.748, 6.189, 9.952], [0.472, 4.862, 12.671], [10.348, 5.186, 8.375], [2.565, 0.295, 9.859], [8.016, 7.661, 10.006], [9.706, 1.882, 8.095], [1.508, 0.803, 10.923], [7.924, 8.702, 12.814], [2.447, 6.747, 12.814], [5.014, 4.557, 7.89], [5.274, 0.881, 11.303], [10.426, 5.354, 6.759], [1.465, 5.712, 6.307], [1.161, 3.548, 12.071], [2.234, 9.271, 9.438], [2.702, 5.34, 8.585], [1.027, 3.732, 10.379], [10.083, 3.88, 6.203], [0.251, 2.265, 12.469], [9.359, 0.531, 8.929], [7.016, 2.098, 6.08], [4.957, 0.007, 6.181], [5.346, 5.989, 5.631], [6.513, 0.741, 8.55], [1.21, 9.049, 8.213], [5.143, 7.518, 6.241], [9.977, 2.309, 6.549], [6.856, 8.759, 10.369], [10.25, 10.047, 12.475], [0.904, 6.361, 10.633], [9.336, 6.486, 6.264], [7.905, 10.429, 8.568], [3.972, 0.315, 10.563], [2.366, 6.455, 7.458], [0.948, 1.643, 6.214], [5.83, 10.232, 12.28], [6.24, 1.221, 10.052], [7.331, 5.355, 7.329], [10.328, 7.383, 12.913], [8.602, 1.874, 5.74], [3.96, 3.664, 10.187], [1.222, 7.476, 8.003], [6.362, 3.542, 5.68], [3.753, 7.246, 7.104], [2.174, 0.802, 6.894], [5.75, 6.197, 11.262], [5.979, 4.816, 6.609], [10.334, 9.829, 8.488], [5.356, 10.391, 7.779], [4.13, 4.898, 9.206], [1.809, 9.721, 6.866], [0.15, 3.411, 19.424], [4.258, 3.608, 11.83], [3.577, 0.885, 6.073], [9.441, 0.962, 10.477], [5.292, 4.855, 12.07], [9.482, 8.622, 12.347], [8.545, 7.534, 8.459], [7.111, 4.412, 23.164], [5.819, 1.74, 16.974], [1.859, 5.531, 23.46], [8.936, 0.514, 21.252], [0.394, 5.758, 15.404], [8.861, 0.279, 23.461], [5.195, -0.674, 17.547], [7.109, 6.938, 22.971], [1.366, 7.344, 17.295], [3.609, 2.947, 24.56], [3.601, 1.691, 22.977], [5.36, 6.904, 24.923], [1.859, 0.282, 23.462], [8.747, 3.079, 21.007], [5.361, 5.53, 23.455], [3.608, 8.196, 24.558], [1.862, 4.097, 24.99], [3.322, 2.265, 16.504], [1.814, 5.833, 21.347], [0.106, 6.937, 22.974], [7.014, 7.033, 20.826], [1.862, -0.694, 19.603], [3.651, 1.953, 20.851], [5.362, 4.095, 24.984], [0.107, 1.688, 22.979], [8.601, 8.301, 20.606], [5.257, -0.746, 19.708], [5.36, 0.28, 23.46], [8.86, 1.652, 24.932], [1.857, 6.904, 24.93], [5.359, -1.156, 24.987], [1.86, -1.154, 24.988], [3.609, -0.835, 23.168], [7.109, 1.688, 22.976], [5.593, 3.028, 20.702], [8.96, 4.578, 19.559], [7.177, 1.776, 20.866], [0.111, 1.97, 20.866], [3.552, 7.245, 20.902], [7.728, 0.786, 15.257], [3.936, -0.112, 15.234], [0.109, 8.193, 24.559], [7.11, 8.192, 24.557], [8.86, -1.158, 24.988], [5.181, 4.468, 17.426], [5.408, 8.332, 21.194], [5.283, 5.772, 21.302], [9.033, -0.578, 19.334], [8.917, 5.826, 21.264], [7.11, -0.837, 23.17], [1.885, 4.497, 19.785], [5.155, 4.638, 19.518], [8.859, 6.901, 24.926], [0.046, 7.3, 20.826], [1.876, 3.048, 21.225], [7.111, 2.946, 24.556], [5.324, 0.573, 21.353], [8.859, 4.095, 24.986], [3.544, 8.649, 19.432], [0.11, 2.944, 24.563], [1.935, 0.541, 21.26], [5.359, 1.655, 24.928], [0.196, 5.935, 19.324], [0.11, -0.839, 23.169], [0.112, 4.41, 23.17], [1.858, 1.655, 24.933], [8.862, 5.529, 23.457], [3.601, 6.94, 22.974], [0.17, 8.682, 19.281], [3.609, 4.414, 23.169], [4.551, 7.407, 16.592], [1.783, 8.357, 21.135], [7.076, 0.276, 19.46], [8.019, 3.265, 15.95], [0.587, 5.793, 17.18], [7.083, 5.447, 19.476], [6.767, 8.765, 15.499], [3.541, 5.88, 19.422], [1.773, 4.565, 17.616], [3.732, 0.678, 19.293], [6.214, 7.891, 18.926], [9.614, -1.34, 15.04], [3.85, 0.414, 16.84], [9.281, 5.222, 17.44], [5.611, 7.493, 12.228], [8.798, 0.662, 17.401], [3.214, 5.138, 15.397], [7.732, 2.889, 18.672], [7.534, 2.042, 17.078], [8.22, 8.832, 17.601], [6.987, 6.365, 16.705], [8.291, -0.743, 15.951], [4.211, 3.848, 16.055], [6.152, 7.83, 17.073], [2.353, -0.322, 17.389], [0.185, 0.666, 19.335], [8.478, 5.363, 15.282], [3.53, 3.362, 19.388], [5.266, 3.524, 14.756], [2.619, 7.405, 15.153]]}, "run_times": ["melt and quench of 2 cells with the learned potential PET-MAD, 64 runs (172 atoms): 2,298 to 9,386 s each on 4 vCPUs (AMD EPYC, Intel Xeon).", "r²SCAN relaxation, 128 runs (172 atoms): 112 to 1,208 s each on 16 vCPUs (AMD EPYC, Intel Xeon).", "HSE06 single point, 4 runs (172 atoms): 526 to 946 s each on 16 vCPUs (AMD EPYC, Intel Xeon)."]}